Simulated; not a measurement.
{"formula": "FePtCu", "space_group": "P2_1/m", "property": "relaxed structure and formation energy", "method": {"name": "r²SCAN", "program": "our DFT code", "known_error": "On magnetic metals in our tests, it missed measured formation enthalpies by 0.08 eV per atom and volumes by 2% on average. Its competing phases and elements may have used any of our builds. Put on one zero, their energies agreed within 0.13 meV per atom in nine of ten, but about one magnetic run in fifty ended in another state."}, "notes": ["A learned potential took the relaxation's first steps, and DFT finished it. No distortion of lower symmetry was looked for, except any that an order of spins or orbitals brings, so the crystal may be unstable against one.", "The values with spin–orbit coupling rest on a further run, with no atom moved and the spins started along c. All the others leave it out. In our tests on six compounds, our DFT code and VASP differed by 0.01 eV per atom on average in the coupling's effect on the formation energy.", "The hull is built from a list of measured and predicted phases of these elements, in the same method. Most of those were relaxed by a learned potential and then loosely by DFT, which in a few left the potential's cell as it was.", "In our tests the cohesive energies of 22 transition metals missed by 0.4 eV per atom on average, and a compound carries its elements' errors in proportion.", "The states at the Fermi level are averaged over about 0.1 eV.", "The formation energy is relative to ferromagnetic bcc Fe, fcc Pt and fcc Cu.", "Our list of phases has no other structure of this formula, so none was compared.", "r²SCAN puts the magnetic metals Cr, Fe and Co too low in energy beside many of their compounds, so one that has been made can seem unstable, most of all where that element is among its competing phases. In our tests, the formation energies of CoSb, Co₂P, Zr₂Co, HfCo₂, FeGe, FeSi and Cr₃Si lay about 0.1 to 0.2 eV per atom above measured ones, but those of Pt's alloys with Cr or Fe (CrPt₃, FePt, FePt₃ and Fe₃Pt) lay about as far below.", "r²SCAN can give a metal moments that are too large, or that the real one lacks, and can choose the wrong order."], "structure": {"cell": {"a": 4.546, "b": 4.373, "c": 4.56, "beta": 119.23}, "sites": [["Fe", "2e", 0.1897, 0.25, 0.0218], ["Pt", "2e", 0.5135, 0.25, 0.6889], ["Cu", "2e", 0.8527, 0.25, 0.3514]], "relaxed_in": "r²SCAN", "before_relaxation": {"source": "a calculated one from the Alexandria database", "space_group": "P2_1/m", "cell": {"a": 4.576, "b": 4.397, "c": 4.601, "beta": 119.4}, "sites": [["Fe", "2e", 0.1852, 0.25, 0.0152], ["Pt", "2e", 0.5133, 0.25, 0.6869], ["Cu", "2e", 0.8499, 0.25, 0.3459]]}}, "values": {"formation_energy_eV_per_atom": -0.175, "energy_above_hull_meV_per_atom": 57, "cohesive_energy_eV_per_atom": 4.92, "band_gap_eV": 0.0, "states_at_fermi_level_per_eV_per_atom": 0.49, "unenhanced_sommerfeld_coefficient_mJ_per_K2_per_mol_of_atoms": 1.16, "density_g_per_cm3": 13.2, "volume_Å3_per_atom": 13.18, "magnetic_order": "ferromagnetic", "kind_of_order_is_decided_in_this_method": true, "net_moment_μB_per_formula_unit": 3.41, "formation_energy_with_spin_orbit_eV_per_atom": -0.165, "band_gap_with_spin_orbit_eV": 0.0, "states_at_fermi_level_with_spin_orbit_per_eV_per_atom": 0.46, "dimensions_of_bonding": 3, "is_polar": false, "nearest_neighbours_Å": {"Fe–Pt": 2.57, "Cu–Cu": 2.58}, "neighbours": {"Fe": "5 Pt at 2.57 to 2.68 Å, 5 Cu at 2.62 to 2.72 Å and 2 Fe at 2.73 Å [anticuboctahedron]", "Pt": "5 Fe at 2.57 to 2.68 Å, 5 Cu at 2.62 to 2.70 Å and 2 Pt at 2.75 Å [anticuboctahedron]", "Cu": "2 Cu at 2.58 Å, 5 Fe at 2.62 to 2.72 Å and 5 Pt at 2.62 to 2.70 Å [anticuboctahedron]"}, "lowest_mixture_of_other_formulas": [{"formula": "FePt2Cu", "space_group": "I4/mmm", "share_of_atoms": 0.458, "formation_energy_eV_per_atom": -0.327, "structure_is_from": "OQMD"}, {"formula": "Fe3Pt", "space_group": "Pm-3n", "share_of_atoms": 0.292, "formation_energy_eV_per_atom": -0.207, "structure_is_from": "Alexandria"}, {"formula": "PtCu7", "space_group": "Fm-3m", "share_of_atoms": 0.25, "formation_energy_eV_per_atom": -0.088, "structure_is_from": "Alexandria"}], "energy_above_that_mixture_meV_per_atom": 57}, "notes_on_the_results": {"notes": ["The Fe₃Pt in the mixture lies 52 meV per atom below a measured form, which is in space group Pm-3m (COD 1523353)."]}, "run_times": {"relaxation_and_ground_state": ["The learned potential PET-OMat, first guess at the structure, which DFT may not use (6 atoms): 10 s on 4 vCPUs (Intel Xeon).", "Our DFT code, r²SCAN single point, 6 runs (6 atoms): from 12 s (120 k-points, spin-polarised) to 37 s (630 k-points, spin-polarised, light settings) on 4 vCPUs (Intel Xeon), summing to 2.4 min.", "Our DFT code, r²SCAN single point, 13 runs (spin-polarised): from 9 s to 37 s (both of those: 12 atoms, 288 k-points, light settings) on 16 vCPUs, summing to 3.4 min.", "Our DFT code, r²SCAN relaxation, 6 runs (spin-polarised): from 13 s (12 atoms, 252 k-points, 6 steps) to 23 s (6 atoms, 480 k-points, 5 steps) on 16 vCPUs (AMD EPYC), summing to 1.8 min.", "Our DFT code, r²SCAN single point with band energies, 2 runs (6 atoms, 1,152 k-points, bands at 389 k-points, spin-polarised): 13 to 16 s each on 16 vCPUs (AMD EPYC).", "Our DFT code, r²SCAN single point with density of states (6 atoms, 288 k-points, 2,304-point k-mesh for the density of states, spin-polarised): 14 s on 16 vCPUs (AMD EPYC).", "Our DFT code, r²SCAN+SOC single point with density of states (6 atoms, 288 k-points, 2,304-point k-mesh for the density of states): 47 s on 16 vCPUs (AMD EPYC).", "Together these used 2.0 vCPU-hours."]}}